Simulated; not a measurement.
{"formula": "SrAu4Te", "space_group": "F-43m", "property": "optical response and colour of a metal", "method": {"name": "r²SCAN", "program": "dft", "known_error": "In our tests on 21 metals, its reflectance near 633 nm missed the measured one by 4 percentage points in the median, but by 19 to 28 in copper, TiN and AuAl₂, and in an earlier test by 38 in VN."}, "notes": ["The spectrum is that of independent particles, without local fields or spin–orbit coupling. The free electrons' damping isn't calculated, but taken as 0.1 eV. The transitions between bands are smeared by 0.1 eV, and their lifetimes, which would smooth peaks and dips, are left out.", "A reflectance is a flat surface's at normal incidence, and the colour is that of its mirror reflection in daylight. They and ε are means over polarisations. The film is free-standing and has that mean ε, and the sunlight is AM1.5G. The sphere is far smaller than the wavelength, and a value for a range is a mean over photon energy. The dip is the lowest clear local minimum from 390 to 750 nm, and its place is only rough.", "r²SCAN puts the filled d bands of Au too high, so any transitions from them begin too low, in a true metal by some tenths of an eV."], "caution": "Some of these results are doubtful; see the notes after them.", "structure": {"cell": {"a": 8.078}, "sites": [["Sr", "4a", 0, 0, 0], ["Au", "16e", 0.6251, 0.6251, 0.6251], ["Te", "4c", 0.25, 0.25, 0.25]], "relaxed_in": "r²SCAN", "starting_structure": "a calculated one from the Alexandria database"}, "values": {"unscreened_plasma_energy_of_free_electrons_eV": null, "lowest_plasmon_eV": null, "interband_onset_eV": null, "reflectance_percent": {"450 nm": 52, "550 nm": 56, "633 nm": 56, "650 nm": 57}, "permittivity_at_633_nm": {"ε1": 12, "ε2": 31}, "dip_in_reflectance": {"wavelength_nm": 500, "reflectance_percent": 41}, "interband_ε2": {"0.5 eV": 11, "0.75 eV": 13, "1 eV": 18, "1.25 eV": 18, "1.5 eV": 17, "2 eV": 30, "3 eV": 19, "5 eV": 6.7}, "colour_CIELAB": {"L*": 78, "a*": 3, "b*": 4, "C*": 5}, "sunlight_absorbed_by_an_opaque_piece_percent": 49, "daylight_through_a_10_nm_film_percent": 19, "absorption_of_a_small_sphere_in_water_um2_per_um3": {"400 to 700 nm": 11, "700 to 1350 nm": 2.6}, "mean_interband_ε2_from_800_to_2500_nm": 16}, "ground_state": {"method": "r²SCAN", "program": "dft", "energy_above_hull_meV_per_atom": 170, "magnetic_order": "none"}, "notes_on_the_results": {"notes": ["In this method it is a semimetal, whose few free carriers depend on how the Fermi level is smeared. Their plasma energy comes out about 0.2 eV, which is too rough to count as a value, and the plasmon gets none either.", "Up to 8 eV, the mean ε₂ of the transitions between bands has local peaks of 31 at 2.0 eV and 21 at 2.8 eV. It is already over 1 at 0.3 eV, the lowest energy that is looked at, so no onset is given.", "Between 0.5 and 5 eV, a small sphere of it in water absorbs with its most prominent peak at 2.44 eV, where its cross-section for each volume is 17 μm² per μm³ and ε is 2.2 + 13i. By 5 eV that cross-section has risen further, to 78. The sphere's plasmon needs ε₁ near −3.5 and a small ε₂.", "The remaining notes are on the crystal's structure and ground state.", "The ground state's bands, in r²SCAN, touch or overlap only slightly, and that functional can close a real gap."]}, "run_times": {"this_property": ["r²SCAN single point with independent-particle optics (6 atoms, 6×6×6 k-mesh, 94 bands, k·p interpolation between the k-points): 26 s on 4 vCPUs (AMD EPYC)."]}}